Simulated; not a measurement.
{"formula": "Sr4InBi", "space_group": "Pmmn", "property": "orbital make-up of the electronic states", "method": {"name": "r²SCAN, with Löwdin's projections of the states", "program": "our DFT code", "known_error": "In our tests on 61 crystals, our DFT code and VASP agreed within 0.05 eV on a centre and 1 point on a share nine times in ten, but another choice of orbitals often changes a share by 10 to 60% of itself, and typically moves a centre by 0.1 eV, or by 0.3 for an early metal's d and 0.7 for a metal's p."}, "notes": ["Our DFT code projects the states on free atoms' orbitals, made orthogonal by Löwdin's method, and our own script averages over energy, so counts and shares are approximate.", "A shell's centre is the mean energy of the middle 80% of its filled states, over all its element's atoms, and its marks are the means around their 10% and 90% points. Its count includes its share of the bonds, so a formally empty shell has one too.", "Energies are from the Fermi level, and states are counted down to −17 eV. A shell may have gaps between its marks, so its centre is a mean and needn't be a level. Weight in a distant band can pull a mark far out, and the centre too.", "Densities of states are of both spins, and are converged to about 5%, except beside narrow peaks and in dips. Those at the Fermi level are averaged over about 0.1 eV, so beside a steep edge they take in its tail.", "The rest of the states lies in shells that aren't named, such as most elements' outer s, or in no orbital, as between the atoms. Most metals' empty p shells aren't projected on, so their neighbours' counts and shares take in part of that weight.", "The empty d shell of Sr is projected on for the shares, and not for the counts.", "The d shell of Sr is wide enough to take in part of the neighbours' states, so its weight at the Fermi level can be too high.", "These states are calculated without spin–orbit coupling, which would split Bi 6p and In 5p."], "structure": {"origin_choice": 2, "cell": {"a": 5.788, "b": 7.797, "c": 10}, "sites": [["Sr", "2a", 0.25, 0.25, 0.0905], ["Sr", "2b", 0.25, 0.75, 0.4199], ["Sr", "4e", 0.25, 0.5018, 0.7376], ["In", "2a", 0.25, 0.25, 0.4158], ["Bi", "2b", 0.25, 0.75, 0.079]], "relaxed_in": "r²SCAN", "starting_structure": "a calculated one from the Alexandria database"}, "values": {"filled_shells": {"In 5s": {"electrons_per_atom": 1.6, "centre_eV": -5.0, "lower_mark_eV": -5.4, "upper_mark_eV": -3.5}, "In 5p": {"electrons_per_atom": 3.8, "centre_eV": -0.83, "lower_mark_eV": -1.8, "upper_mark_eV": -0.3}, "Bi 6s": {"electrons_per_atom": 1.9, "centre_eV": -10.97, "lower_mark_eV": -11.1, "upper_mark_eV": -10.6}, "Bi 6p": {"electrons_per_atom": 4.9, "centre_eV": -2.5, "lower_mark_eV": -3.3, "upper_mark_eV": -1.5}}, "states_at_the_fermi_level_per_eV_per_atom": 0.11, "mean_states_per_eV_per_atom_in_ranges_from_the_fermi_level": {"−1.5 to 0 eV": 0.61, "−0.3 to 0 eV": 0.27, "0 to 0.3 eV": 0.12, "0 to 1.5 eV": 0.78}, "shares_at_the_fermi_level_percent": {"Sr 4d": 63, "In 5p": 19, "Bi 6p": 5, "Bi 6s": 1, "In 5s": 1, "the rest": 11}, "states_at_the_fermi_level_per_eV_per_atom_of_its_element": {"Sr 4d": 0.1, "In 5s": 0.004, "In 5p": 0.13, "Bi 6s": 0.004, "Bi 6p": 0.033}}, "ground_state": {"method": "r²SCAN", "program": "our DFT code", "energy_above_hull_meV_per_atom": 54, "magnetic_order": "none"}, "notes_on_the_results": {"notes": ["Within 1.5 eV of the Fermi level the density of states, per eV and atom and averaged over about 0.1 eV, is highest (1.55) at +1.25 eV. Within 1.5 eV of the Fermi level it is lowest (0.084) at +0.05 eV."]}, "run_times": {"this_property": ["Our DFT code, r²SCAN single point with density of states, 2 runs (12 atoms, 120 k-points, 756-point k-mesh for the density of states): 40 to 46 s each on 16 vCPUs (AMD EPYC).", "Of these, the runs added for the analysis of the shells (methods run: r²SCAN) used 11 vCPU-minutes.", "Of these, the runs added for the analysis of the Fermi level (methods run: r²SCAN) used 12 vCPU-minutes.", "A calculation may also rest on runs that weren't added for it."]}}